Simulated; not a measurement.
{"formula": "KPbYCl6", "space_group": "P-31c", "property": "effective masses", "method": {"name": "r²SCAN+rVV10 without spin–orbit coupling or phonons, as the bare bands' conductivity masses, averaged over each edge's carriers at 300 K", "program": "The DFT code and BoltzTraP2 26.3.1"}, "notes": ["A carrier's mass is the harmonic mean over directions.", "The distance to the next band is the least at one k-point, among the states within 0.1 eV of the edge.", "Spin–orbit coupling on its heavy atoms can change the masses markedly.", "Coordinates of k are in the reciprocal axes of the conventional cell.", "The remaining notes are on the crystal's structure and ground state.", "The gap of a halide in r²SCAN+rVV10 is typically 25 to 35% too narrow, by our tests.", "With spin–orbit coupling a gap in r²SCAN+rVV10 is usually too narrow, so it needn't be nearer the real one than the gap without."], "caution": "Some of these results are doubtful; see the notes after them.", "structure": {"cell": {"a": 7.247, "c": 12.547}, "sites": [["K", "2b", 0, 0, 0], ["Pb", "2c", "1/3", "2/3", 0.25], ["Y", "2d", "2/3", "1/3", 0.25], ["Cl", "12i", 0.0256, 0.3758, 0.63]], "relaxed_in": "r²SCAN+rVV10", "starting_structure": "a calculated one from the Alexandria database"}, "values": {"electron_mass_mₑ": 3.0, "electron_masses_by_direction_mₑ": {"in the ab plane": 2.8, "along c": 3.5}, "electron_density_of_states_mass_mₑ": 2.8, "effective_density_of_conduction_states_at_300_K_per_cm3": 1.2e+20, "conduction_bottom_at": "Γ", "distance_to_the_next_conduction_band_eV": 0.0, "hole_mass_mₑ": 13, "hole_masses_by_direction_mₑ": {"in the ab plane": 13, "along c": 15}, "hole_density_of_states_mass_mₑ": 16, "effective_density_of_valence_states_at_300_K_per_cm3": 1.7e+21, "valence_top_at": "near k = (0.2, 0.2, 0)", "distance_to_the_next_valence_band_eV": 0.0}, "ground_state": {"method": "r²SCAN+rVV10", "program": "dft", "energy_above_hull_meV_per_atom": 44, "magnetic_order": "none"}, "notes_on_the_results": {"notes": ["With spin–orbit coupling the conduction bottom is at a point near k = (0.33, 0.33, 0.33), so the electrons' masses may differ from these."], "on_the_method": {"known_error": "We have no test on bands as narrow as its holes', whose masses depend strongly on the functional, and whose real carriers often hop as small polarons."}}, "run_times": {"this_property": ["r²SCAN+rVV10 single point with band energies, 5 runs (18 atoms, 32 k-points): from 7 s (bands at 24 k-points) to 43 s (bands at 320 k-points) on 16 vCPUs (Intel Xeon), summing to 2.0 min.", "r²SCAN+rVV10 single point with band energies (18 atoms, 32 k-points, bands at 1 k-point): 18 s on 4 vCPUs (Intel Xeon).", "BoltzTraP2, band interpolation and Boltzmann transport (18 atoms, 10 bands, 136 irreducible k-points): 6 s on 4 vCPUs (AMD EPYC).", "Together these used 34 vCPU-minutes."]}}